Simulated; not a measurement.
{"formula": "Y2BiFeO7", "space_group": "Imma", "property": "lattice thermal conductivity", "of": {"temperature_K": 300}, "method": {"name": "harmonic phonons by finite displacements in r²SCAN+U", "program": "Our DFT code for the forces and phonopy 4.13 for the interpolation, with our own scripts for the force constants and sums", "known_error": "In our tests of r²SCAN, 11 of 136 crystals with a measured structure had an imaginary mode, and in 7 crystals whose lowest mode was at 20i to 73i cm⁻¹, VASP's lay within 9 cm⁻¹ of it."}, "notes": ["Wavevectors q are in the reciprocal axes of the conventional cell.", "The vibrations are calculated without spin–orbit coupling, which can shift them with such heavy atoms.", "The remaining notes are on the crystal's structure and ground state.", "In our tests on oxides, the gap in r²SCAN with a U missed measured ones by 0.5 eV on average, and was about as often too wide as too narrow.", "r²SCAN+U can choose the wrong magnetic order, or give one to a crystal that really has none."], "caution": "Some of these results are doubtful; see the notes after them.", "structure": {"cell": {"a": 7.291, "b": 7.432, "c": 10.373}, "sites": [["Y", "4a", 0, 0, 0], ["Y", "4c", 0.25, 0.25, 0.25], ["Bi", "4b", 0, 0, 0.5], ["Fe", "4d", 0.25, 0.25, 0.75], ["O", "4e", 0, 0.25, 0.1243], ["O", "4e", 0, 0.25, 0.4034], ["O", "4e", 0, 0.25, 0.8293], ["O", "16j", 0.2165, 0.0379, 0.6265]], "relaxed_in": "r²SCAN+U (U = 2.5 eV on Fe)", "starting_structure": "a guess, made by putting other elements into another crystal's structure, and relaxing or resizing it with learned potentials"}, "values": {"conductivity_W_per_m_K": null}, "ground_state": {"method": "r²SCAN+U", "program": "our DFT code", "energy_above_hull_meV_per_atom": 20, "magnetic_order": "antiferromagnetic"}, "notes_on_the_results": {"notes": ["No conductivity was calculated, since the Boltzmann equation needs every phonon to be real.", "There are imaginary modes at 3 of the 5 wavevectors that were calculated. The lowest calculated mode is 66i cm⁻¹ at the zone-boundary point q = (0, 0, 1). It has 86% of its kinetic energy on Y and 11% on O. Y moves furthest. So the crystal would distort at 0 K, unless zero-point motion prevents it. Heat can make such a structure stable, which harmonic phonons can't show."]}, "run_times": {"this_property": ["Our DFT code, r²SCAN+U single point, 94 runs (spin-polarised): from 27 s (22 atoms, 128 k-points) to 2.1 min (44 atoms, 64 k-points) on 16 vCPUs (AMD EPYC), summing to 2.0 h.", "Our DFT code, PBEsol+U single point (22 atoms, 45 k-points, spin-polarised): 24 s on 4 vCPUs (AMD EPYC).", "Our DFT code, PBEsol+U single point, 2 runs (22 atoms, spin-polarised): 15 s (5×5×5 k-mesh) and 19 s (192 k-points) on 16 vCPUs (AMD EPYC).", "Our DFT code, PBEsol+U relaxation (22 atoms, 4×4×4 k-mesh, spin-polarised, 6 steps): 16 s on 16 vCPUs (AMD EPYC).", "Our DFT code, PBEsol+U single point with band energies, 3 runs (22 atoms, 5×5×5 k-mesh, spin-polarised): from 15 s (bands at 17 k-points) to 33 s (bands at 144 k-points) on 16 vCPUs (AMD EPYC), summing to 70 s.", "Our DFT code, PBEsol+U DFPT permittivity and Born charges with their ground state (22 atoms, 72 k-points, further k-points of its own for the field's response, spin-polarised): 2.4 min on 16 vCPUs (AMD EPYC).", "phonopy, phonon spectrum and thermal properties from given force constants (22 atoms): 7 s on 4 vCPUs (AMD EPYC).", "phonopy, phonon density of states from given force constants (22 atoms): 4 s on 4 vCPUs (AMD EPYC).", "Together these used 33 vCPU-hours."]}}